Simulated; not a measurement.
{"formula": "KNa2YSi6O15", "space_group": "Imma", "property": "lattice thermal conductivity", "of": {"temperature_K": 600}, "method": {"name": "the phonons' Boltzmann equation with three-phonon, four-phonon and isotope scattering, and wave-like tunnelling between branches, on forces from r²SCAN", "program": "The DFT code, and phono3py 4.13, with our own scripts for the force constants, the four-phonon rates and the isotopes' scattering", "known_error": "In our test of r²SCAN near 300 K on 7 crystals with such strongly damped phonons, it was typically a factor of 1.4 from the measured value, and mostly too low. Our first tests had four-phonon rates from the quartic constants alone. With this record's method, on r²SCAN's or r²SCAN+rVV10's forces from the DFT code, 68 crystals' conductivities near 300 K lay a median of 12% above their measured values, and missed them by a factor of 1.3 on average. Most of those have no molecular ion."}, "notes": ["The crystal is taken as perfectly ordered, and any mixing of its elements on one kind of site, as in a solid solution, would usually lower the conductivity, and greatly if their masses differ widely.", "The conductivity is a mean over directions, for the perfect lattice as it is at 0 K, whether or not that survives to this temperature.", "The force constants were fitted to the forces in 36 randomly displaced supercells, with Born charges found by perturbation theory with r²SCAN.", "The strongest bonds set the cubic forces' share, which says little of a loosely held atom.", "The carriers' medians are weighted by the heat that each mode carries, and that of the free path needn't be the product of the other two. These medians follow whichever modes still carry the heat, so more scattering can raise them.", "Branches are counted from the lowest at each wavevector.", "The phonons' mesh has 90 wavevectors, and a listed mode's share of the heat is that of all its equivalent wavevectors together. The modes nearest Γ also stand for the longer waves that the mesh misses, so their shares, and those of the lowest frequencies, depend on the mesh. The four-phonon rates are sampled at random, so the lifetime and share of a mode that is scattered mostly that way can be far off.", "Tunnelling between branches is in the conductivity, and is left out of the shares of the heat and of the medians.", "An element's sites are numbered in the order in which the structure lists them.", "Wavevectors q are in the reciprocal axes of the conventional cell. After ≡ comes the shortest equivalent one.", "The remaining notes are on the crystal's structure and ground state.", "The gap in r²SCAN is typically 20 to 30% too narrow, by our tests."], "caution": "Some of these results are doubtful; see the notes after them.", "values": {"conductivity_W_per_m_K": 1.1, "conductivity_by_axis_W_per_m_K": {"a": 1.3, "b": 1.2, "c": 0.91}, "isotopically_pure_conductivity_W_per_m_K": 1.1, "conductivity_in_100_nm_grains_W_per_m_K": 1.1, "conductivity_by_axis_within_one_100_nm_grain_W_per_m_K": {"a": 1.2, "b": 1.2, "c": 0.87}, "frequency_below_which_heat_is_carried_in_100_nm_grains_cm-1": {"50%": 59, "90%": 441}, "percent_of_heat_by_the_lowest_three_branches_in_100_nm_grains": 50, "lattice_thermal_diffusivity_mm2_per_s": 0.43, "isochoric_heat_capacity_MJ_per_m3_K": 2.64, "heat_carriers": {"median_free_path_nm": 3.5, "median_speed_km_per_s": 2.8, "median_lifetime_ps": 1.3, "percent_of_heat_capacity_that_carries_half_the_heat": 0.51}, "frequency_below_which_heat_is_carried_cm-1": {"50%": 54, "90%": 409}, "percent_of_heat_by_frequency_cm-1": {"0 to 100": 66, "100 to 200": 16, "200 to 300": 4, "300 to 400": 3, "400 to 500": 4, "500 to 600": 0, "600 to 700": 1, "700 to 800": 2, "over 800": 3}, "percent_of_heat_by_branch": {"1": 21, "2": 28, "3": 5, "4": 3, "5": 1, "6": 1, "7 to 150": 40}, "modes_that_carry_the_most_heat": [{"branch": 2, "at": "q = (1/5, 0, 0)", "equivalent_wavevectors": 2, "frequency_cm-1": 32, "speed_km_per_s": 4.0, "lifetime_ps": 10, "percent_of_heat": 6.7}, {"branch": 2, "at": "q = (0, 1/3, 0)", "equivalent_wavevectors": 2, "frequency_cm-1": 31, "speed_km_per_s": 4.0, "lifetime_ps": 9.6, "percent_of_heat": 6.2}, {"branch": 1, "at": "q = (1/5, 0, 0)", "equivalent_wavevectors": 2, "frequency_cm-1": 24, "speed_km_per_s": 3.2, "lifetime_ps": 11, "percent_of_heat": 4.8}, {"branch": 2, "at": "q = (0, 1/3, 1/3)", "equivalent_wavevectors": 4, "frequency_cm-1": 43, "speed_km_per_s": 3.2, "lifetime_ps": 4.1, "percent_of_heat": 3.9}, {"branch": 2, "at": "q = (0, 0, 1/3)", "equivalent_wavevectors": 2, "frequency_cm-1": 42, "speed_km_per_s": 3.5, "lifetime_ps": 4.0, "percent_of_heat": 3.1}, {"branch": 1, "at": "q = (0, 1/3, 1/3)", "equivalent_wavevectors": 4, "frequency_cm-1": 41, "speed_km_per_s": 2.9, "lifetime_ps": 3.7, "percent_of_heat": 2.8}, {"branch": 3, "at": "q = (0, 1/3, 0)", "equivalent_wavevectors": 2, "frequency_cm-1": 45, "speed_km_per_s": 5.1, "lifetime_ps": 2.7, "percent_of_heat": 2.7}, {"branch": 1, "at": "q = (1/5, 1/3, 1/3)", "equivalent_wavevectors": 8, "frequency_cm-1": 48, "speed_km_per_s": 3.1, "lifetime_ps": 1.8, "percent_of_heat": 2.7}], "heat_capacity_weighted_anharmonic_linewidth_percent_of_frequency": 4.8, "cubic_forces_at_classical_thermal_displacements_percent_of_harmonic": 20, "four_phonon_percent_of_heat_carrying_phonons_scattering": 31, "tunnelling_percent_of_conductivity": 54}, "structure": {"cell": {"a": 8.567, "b": 14.973, "c": 10.611}, "sites": [["K", "4e", 0, 0.25, 0.1803], ["Na", "8g", 0.25, 0.508, 0.25], ["Y", "4a", 0, 0, 0], ["Si", "8h", 0, 0.15, 0.7154], ["Si", "16j", 0.1722, 0.1456, 0.4686], ["O", "4e", 0, 0.25, 0.7749], ["O", "8h", 0, 0.0724, 0.8163], ["O", "8h", 0, 0.1202, 0.408], ["O", "8i", 0.2043, 0.25, 0.429], ["O", "16j", 0.1526, 0.1391, 0.6218], ["O", "16j", 0.1906, 0.0862, 0.0847]], "relaxed_in": "r²SCAN", "starting_structure": "a calculated one from the Materials Project"}, "ground_state": {"method": "r²SCAN", "program": "dft", "energy_above_hull_meV_per_atom": 0, "magnetic_order": "none"}, "notes_on_the_results": {"notes": ["The isotopes' scattering is by Tamura's formula, with each atom's density of modes from our own sum over 6,666 wavevectors, in place of phono3py's widths.", "The four-phonon rates are our own sum of the golden rule. Beside the quartic constants, their amplitude has the cubic ones in second order, which cancel much of the quartic term where stiff bonds swing.", "Resonances, which the three-phonon rates already count, are subtracted from the four-phonon ones, and a rate that then falls below zero is set to zero.", "The conductivity may not be converged, since the mesh of phonons has only 90 wavevectors.", "The conductivity would be 31% higher without four-phonon scattering, and unchanged in the relaxation-time approximation.", "Our own correction for the longest sound waves, which phono3py's mesh samples poorly, gives 8% of the conductivity.", "The grains' walls are taken to scatter every phonon. The conductivity in grains includes 0.62 W/(m K) of tunnelling, which was calculated again with the walls' scattering added to the modes' widths. The values by axis within one grain include tunnelling.", "Tunnelling isn't calculated again for the mean values without four-phonon scattering and with one isotope of each element, but is held at 0.62 W/(m K).", "By the fitted force constants, the lowest optical mode at Γ is 45 cm⁻¹, with 59% of its kinetic energy on O (32% on O6 and 12% on O5), 27% on Si (21% on Si2) and 14% on Na; and the lowest mode of the waves that double the cell, at the zone-boundary point q = (0, 0, 1) ≡ (0, 1, 0), is 42 cm⁻¹, with 47% of its kinetic energy on O (21% on O6), 28% on Y and 21% on Si (15% on Si2). A mode can be low because its atoms are heavy, so these shares needn't show which atom is held most loosely.", "At 600 K its phonons are strongly damped. Heat then also shifts their frequencies, which is left out, and can change the value by a third or more.", "A separate calculation of its harmonic spectrum, by frozen waves, found no imaginary mode at its own wavevectors."]}, "run_times": {"this_property": ["Drawing of randomly displaced supercells: 4 s on 4 vCPUs (AMD EPYC).", "r²SCAN single point, 40 runs: from 14 s (150 atoms, 4 k-points) to 2.3 min (250 atoms, 4 k-points) on 16 vCPUs, summing to 29 min.", "r²SCAN DFPT permittivity and Born charges with their ground state (50 atoms, 16 k-points, further k-points of its own for the field's response): 48 s on 16 vCPUs (Intel Xeon).", "phono3py and our own script, phonon Boltzmann transport with three-phonon scattering and randomly sampled four-phonon processes, after a fit of force constants to given forces (50 atoms, 90 three-phonon q-points): 19 min on 16 vCPUs (AMD EPYC).", "Together these used 13 vCPU-hours."]}}